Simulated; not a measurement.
{"material": "amorphous Si₀.₆Hf₀.₄O₂ on SiGe", "family": "amorphous oxides melted in DFT on cubic channels", "design": {"channel": "SiGe", "host": "Si", "guest": "Hf", "share": 0.4, "nitrogen": 0}, "what": "one periodic stack of amorphous Si₀.₆Hf₀.₄O₂ and SiGe(001), with two interfaces", "formula": "Hf17Ge44O100Si69", "method": "A stack is periodic, with two abrupt interfaces on SiGe(001), and has no native oxide, interlayer, hydrogen or fixed charge. The insulator has just enough extra anions to take the electrons of the faces' cut bonds. The channel is an unstrained, ordered cell of eight atoms, and not a random alloy. The insulator was first melted and quenched between the faces by the learned potential PET-MAD. It was melted again by Langevin dynamics in r²SCAN (420 eV, Γ point, steps of 3 fs, every mass set to 25 u), for 3.6 ps at 4500 K, and cooled over 8.1 ps. The channel was held as the potential had left it, and its outer three planes were freed below 1100 K. Then r²SCAN relaxed it for up to about eight steps at one k-point, with the channel's inner planes held, and lined up the two sides by the potentials at their atoms. The insulator's edges are medians over 6 cells of the glass alone, which PET-MAD quenched and r²SCAN relaxed. They are from PBE0 with 1/ε∞ of exact exchange, in one snapshot of PET-MAD's zero-point and 300 K vibrations. The channel's edges are HSE06's at r²SCAN's lattice, with the valence edge raised as spin–orbit coupling raises r²SCAN's. The code is our DFT code, but for the channel's lattice and spin–orbit shift and the glass's ε∞, which are VASP's.", "check_against_measurements": {"summary": "This method failed its check, on eight pairs whose measured values were already known, all by internal photoemission in one group. The insulator's conduction edge over the channel's valence edge was 0.46 eV off about its mean miss (root mean square), where 0.35 was asked. The same stacks gave about 0.6 without the DFT melt, and one value for every pair would give 0.22. The edge lay 0.4 eV too low on silicon, on average, with ZrO₂'s 0.9 eV too low, and 0.4 eV too high on Ge and GaAs. Barriers for holes weren't scored. The channel's gap, which the barrier for electrons subtracts, is unchecked, as are the density, the permittivity and the bonds.", "properties": {}}, "caveats": ["The channel's faces keep much of the shape that the potential gave them. In trials, about three quarters of silicon's bonds to the insulator outlasted the DFT melt, and a third of Ge's and GaAs's. A silica-rich glass may melt only in part, as half or more of a silica layer's bonds outlasted it too.", "A stack has a gap if r²SCAN gives it over 0.3 eV at its one k-point. The others are averaged in, and the mean is unsound if they are the majority.", "By our own rule, a cell is partly crystallised if its cations' strongest Bragg peak is over half a perfect crystal's. Glassy ones have 0.15 to 0.4 of it, and some lie between.", "The hybrid's gaps of these glasses can miss those of real films by about 2 eV either way. Silica's is 9.9 eV against a measured 8.9 (Afanas'ev and Stesmans, 2000)."], "this_stack": {"electron_barrier_ev": 3.738, "hole_barrier_ev": 3.362, "r2scan_gap_at_one_k_point_ev": 0.394}, "mean_of_all_stacks": {"electron_barrier_ev": 2.784, "hole_barrier_ev": 4.316, "percent_with_a_gap": 50.0}, "partly_crystallised": false, "strongest_bragg_peak_of_the_cations": 0.241, "mean_atom_of_the_channel_faces": {"bonds_to_insulator_anions": 2.0, "bonds_to_insulator_cations": 0.062, "bonds_along_the_face": 0.0, "share_with_under_four_bonds": 0.062}, "largest_force_left_ev_angstrom": 0.253, "without_the_dft_melt": {"electron_barrier_ev": 3.044, "hole_barrier_ev": 4.056}, "share_of_face_bonds_that_outlasted_the_dft_melt": 0.84, "share_of_insulator_bonds_that_outlasted_it": 0.39, "oxygen_oxygen_bonds": 0, "structure_from_learned_potential": {"lattice_angstrom": [[11.106, 0.0, 0.0], [0.0, 11.106, 0.0], [0.0, 0.0, 32.334]], "sites_fractional": [["Si", 0.0224, 0.0276, 0.4363], ["Ge", 0.2391, 0.2336, 0.4264], ["Si", 0.9953, 0.4478, 0.4384], ["Ge", 0.2705, 0.782, 0.4269], ["Si", 0.4941, 0.9848, 0.4225], ["Ge", 0.7584, 0.2617, 0.4305], ["Si", 0.5305, 0.5279, 0.4288], ["Ge", 0.7508, 0.7297, 0.4264], ["Si", 0.1199, 0.3687, 0.3851], ["Ge", 0.385, 0.1271, 0.3838], ["Si", 0.1144, 0.8848, 0.3887], ["Ge", 0.3818, 0.6265, 0.3872], ["Si", 0.6244, 0.3804, 0.3864], ["Ge", 0.8845, 0.1251, 0.3884], ["Si", 0.6329, 0.8715, 0.3842], ["Ge", 0.9013, 0.6101, 0.3912], ["Si", 0.0014, 0.2482, 0.3425], ["Ge", 0.2462, 0.002, 0.3439], ["Si", 0.0052, 0.749, 0.3457], ["Ge", 0.2472, 0.5017, 0.3454], ["Si", 0.5066, 0.255, 0.3433], ["Ge", 0.753, 0.0041, 0.3442], ["Si", 0.5044, 0.7504, 0.3429], ["Ge", 0.756, 0.5043, 0.3451], ["Si", 0.1223, 0.125, 0.3005], ["Ge", 0.3778, 0.375, 0.3005], ["Si", 0.1223, 0.625, 0.3005], ["Ge", 0.3778, 0.875, 0.3005], ["Si", 0.6223, 0.125, 0.3005], ["Ge", 0.8778, 0.375, 0.3005], ["Si", 0.6223, 0.625, 0.3005], ["Ge", 0.8778, 0.875, 0.3005], ["Si", 0.0027, 0.0, 0.2576], ["Ge", 0.2472, 0.25, 0.2576], ["Si", 0.0027, 0.5, 0.2576], ["Ge", 0.2472, 0.75, 0.2576], ["Si", 0.5027, 0.0, 0.2576], ["Ge", 0.7472, 0.25, 0.2576], ["Si", 0.5027, 0.5, 0.2576], ["Ge", 0.7472, 0.75, 0.2576], ["Si", 0.1223, 0.375, 0.2147], ["Ge", 0.3778, 0.125, 0.2147], ["Si", 0.1223, 0.875, 0.2147], ["Ge", 0.3778, 0.625, 0.2147], ["Si", 0.6223, 0.375, 0.2147], ["Ge", 0.8778, 0.125, 0.2147], ["Si", 0.6223, 0.875, 0.2147], ["Ge", 0.8778, 0.625, 0.2147], ["Si", 0.0027, 0.25, 0.1717], ["Ge", 0.2472, 0.0, 0.1717], ["Si", 0.0027, 0.75, 0.1717], ["Ge", 0.2472, 0.5, 0.1717], ["Si", 0.5027, 0.25, 0.1717], ["Ge", 0.7472, 0.0, 0.1717], ["Si", 0.5027, 0.75, 0.1717], ["Ge", 0.7472, 0.5, 0.1717], ["Si", 0.1223, 0.125, 0.1288], ["Ge", 0.3778, 0.375, 0.1288], ["Si", 0.1223, 0.625, 0.1288], ["Ge", 0.3778, 0.875, 0.1288], ["Si", 0.6223, 0.125, 0.1288], ["Ge", 0.8778, 0.375, 0.1288], ["Si", 0.6223, 0.625, 0.1288], ["Ge", 0.8778, 0.875, 0.1288], ["Si", 0.0042, 0.9977, 0.087], ["Ge", 0.2525, 0.245, 0.0858], ["Si", 0.0017, 0.5047, 0.0871], ["Ge", 0.2464, 0.7494, 0.0855], ["Si", 0.5068, 0.0028, 0.0844], ["Ge", 0.7432, 0.2491, 0.0839], ["Si", 0.507, 0.5015, 0.085], ["Ge", 0.7518, 0.743, 0.0834], ["Si", 0.119, 0.3744, 0.0482], ["Ge", 0.3899, 0.1355, 0.04], ["Si", 0.1184, 0.8731, 0.0432], ["Ge", 0.3892, 0.6375, 0.043], ["Si", 0.6319, 0.389, 0.0396], ["Ge", 0.8799, 0.1171, 0.0449], ["Si", 0.627, 0.8736, 0.0421], ["Ge", 0.8932, 0.6255, 0.0392], ["Si", 0.9751, 0.2724, 0.0082], ["Ge", 0.2526, 0.9974, 0.0038], ["Si", 0.0003, 0.7623, 0.9936], ["Ge", 0.2588, 0.4925, 0.0092], ["Si", 0.4837, 0.2952, 0.9988], ["Ge", 0.7855, 0.9644, 0.9997], ["Si", 0.4728, 0.7966, 0.9997], ["Ge", 0.774, 0.5003, 0.9929], ["O", 0.101, 0.8938, 0.8195], ["Hf", 0.5096, 0.6105, 0.6566], ["O", 0.4491, 0.6944, 0.7908], ["O", 0.1224, 0.7118, 0.6135], ["Si", 0.6521, 0.2473, 0.8568], ["O", 0.1866, 0.5336, 0.6564], ["Si", 0.8285, 0.4222, 0.8957], ["Si", 0.4868, 0.5697, 0.812], ["Si", 0.4574, 0.5491, 0.5162], ["O", 0.8783, 0.7942, 0.5617], ["O", 0.3208, 0.2873, 0.5832], ["O", 0.7786, 0.739, 0.8302], ["O", 0.4178, 0.9242, 0.5192], ["O", 0.245, 0.7774, 0.4808], ["Si", 0.2256, 0.0925, 0.9123], ["O", 0.8459, 0.622, 0.7638], ["Hf", 0.2031, 0.1441, 0.5851], ["O", 0.1575, 0.786, 0.8885], ["O", 0.7222, 0.0257, 0.9541], ["Hf", 0.0999, 0.676, 0.6732], ["O", 0.995, 0.0254, 0.7627], ["O", 0.4338, 0.2465, 0.652], ["O", 0.7054, 0.3702, 0.8763], ["O", 0.8347, 0.0559, 0.5602], ["Si", 0.4352, 0.3302, 0.6107], ["O", 0.3502, 0.16, 0.9208], ["Si", 0.1546, 0.6628, 0.914], ["Si", 0.9957, 0.199, 0.9192], ["Si", 0.504, 0.1253, 0.6654], ["O", 0.8275, 0.9115, 0.6346], ["O", 0.3618, 0.3756, 0.9957], ["Si", 0.6273, 0.7766, 0.7153], ["Hf", 0.2517, 0.576, 0.5998], ["O", 0.8534, 0.5474, 0.5961], ["Si", 0.6918, 0.8026, 0.8643], ["Hf", 0.2496, 0.8604, 0.6125], ["O", 0.3307, 0.8321, 0.8348], ["O", 0.0351, 0.2156, 0.9673], ["O", 0.4537, 0.9168, 0.7698], ["O", 0.5042, 0.3158, 0.7381], ["O", 0.528, 0.2724, 0.9514], ["O", 0.5433, 0.0464, 0.4644], ["O", 0.5702, 0.3146, 0.5909], ["Hf", 0.8003, 0.5102, 0.6852], ["O", 0.576, 0.5153, 0.5412], ["O", 0.373, 0.6981, 0.6263], ["Si", 0.7795, 0.0367, 0.9079], ["O", 0.9558, 0.0527, 0.6817], ["O", 0.3274, 0.5075, 0.5378], ["O", 0.0317, 0.6449, 0.8142], ["O", 0.1133, 0.4522, 0.5747], ["O", 0.7105, 0.1345, 0.8807], ["Hf", 0.9407, 0.045, 0.612], ["Hf", 0.9608, 0.3823, 0.6027], ["O", 0.8, 0.4968, 0.937], ["O", 0.5101, 0.2476, 0.8684], ["O", 0.6575, 0.4649, 0.6504], ["O", 0.8205, 0.7778, 0.471], ["O", 0.6809, 0.6391, 0.9825], ["Hf", 0.6698, 0.2635, 0.7475], ["O", 0.2857, 0.3126, 0.47], ["O", 0.6347, 0.5588, 0.8066], ["O", 0.1341, 0.1191, 0.4437], ["Hf", 0.6836, 0.4784, 0.5879], ["O", 0.2696, 0.3795, 0.7362], ["O", 0.0298, 0.2441, 0.7335], ["O", 0.4069, 0.0318, 0.684], ["O", 0.8115, 0.1414, 0.7311], ["O", 0.8906, 0.5007, 0.8586], ["O", 0.8677, 0.3602, 0.9973], ["Si", 0.4385, 0.2697, 0.9108], ["O", 0.8078, 0.1629, 0.6325], ["O", 0.487, 0.7697, 0.6988], ["O", 0.0772, 0.6922, 0.9566], ["O", 0.8971, 0.8585, 0.9789], ["O", 0.6679, 0.6998, 0.8986], ["O", 0.8716, 0.3736, 0.4448], ["Hf", 0.1051, 0.3927, 0.752], ["O", 0.36, 0.3922, 0.9059], ["O", 0.4514, 0.6931, 0.5094], ["O", 0.9321, 0.4109, 0.661], ["O", 0.5728, 0.1077, 0.5418], ["Hf", 0.3569, 0.8978, 0.7174], ["O", 0.124, 0.1872, 0.8967], ["O", 0.2409, 0.0027, 0.8744], ["Si", 0.6045, 0.6602, 0.9411], ["O", 0.6724, 0.2397, 0.8078], ["O", 0.5158, 0.772, 0.9529], ["O", 0.1028, 0.9754, 0.598], ["Hf", 0.8188, 0.7314, 0.6142], ["O", 0.3598, 0.8831, 0.9928], ["Si", 0.7284, 0.663, 0.7916], ["Si", 0.9573, 0.1194, 0.7265], ["Hf", 0.8352, 0.8997, 0.516], ["Hf", 0.7528, 0.0439, 0.6773], ["O", 0.1894, 0.0218, 0.9542], ["Si", 0.4555, 0.8301, 0.8094], ["Si", 0.086, 0.9155, 0.7705], ["O", 0.3251, 0.0169, 0.6005], ["O", 0.6781, 0.6597, 0.6905], ["Si", 0.0269, 0.5245, 0.8434], ["O", 0.5975, 0.0731, 0.6303], ["O", 0.65, 0.6651, 0.6091], ["O", 0.7686, 0.91, 0.8842], ["O", 0.2768, 0.7677, 0.559], ["O", 0.0264, 0.7907, 0.7493], ["O", 0.6354, 0.6225, 0.4404], ["O", 0.5165, 0.5449, 0.9339], ["Si", 0.5462, 0.9947, 0.5126], ["O", 0.7632, 0.4047, 0.7317], ["O", 0.0557, 0.5661, 0.7347], ["Si", 0.41, 0.4237, 0.7395], ["O", 0.4166, 0.467, 0.7879], ["O", 0.4168, 0.4748, 0.6194], ["O", 0.9165, 0.6671, 0.6666], ["O", 0.6841, 0.9014, 0.703], ["O", 0.1013, 0.5548, 0.8853], ["O", 0.0734, 0.4541, 0.4804], ["O", 0.5677, 0.8465, 0.8419], ["O", 0.3931, 0.8848, 0.4313], ["Si", 0.2065, 0.8774, 0.8535], ["Si", 0.3489, 0.795, 0.5165], ["O", 0.4423, 0.5254, 0.7058], ["O", 0.2231, 0.8204, 0.6769], ["O", 0.657, 0.7575, 0.7633], ["O", 0.2127, 0.9407, 0.7498], ["O", 0.0776, 0.4207, 0.8119], ["O", 0.659, 0.9053, 0.5161], ["O", 0.6084, 0.1469, 0.7008], ["O", 0.9566, 0.9865, 0.4777], ["O", 0.0444, 0.2103, 0.6095], ["Hf", 0.1968, 0.3755, 0.5189], ["Si", 0.9882, 0.6598, 0.7672], ["O", 0.4666, 0.4834, 0.471], ["Si", 0.3989, 0.5319, 0.9049], ["O", 0.7992, 0.331, 0.5747], ["O", 0.1522, 0.2085, 0.5321], ["O", 0.9223, 0.3125, 0.903], ["Hf", 0.6923, 0.1703, 0.5827], ["O", 0.9195, 0.0764, 0.9124], ["O", 0.2903, 0.6141, 0.9247], ["O", 0.4399, 0.5724, 0.8592]]}, "structure_after_r2scan_melt": {"lattice_angstrom": [[11.106, 0.0, 0.0], [0.0, 11.106, 0.0], [0.0, 0.0, 32.334]], "sites_fractional": [["Si", 0.041, 0.0169, 0.432], ["Ge", 0.2492, 0.2337, 0.4279], ["Si", 0.0088, 0.4501, 0.4427], ["Ge", 0.273, 0.7833, 0.4471], ["Si", 0.4908, 0.9827, 0.4238], ["Ge", 0.7663, 0.2761, 0.4293], ["Si", 0.5205, 0.5343, 0.4309], ["Ge", 0.7281, 0.7451, 0.4247], ["Si", 0.1261, 0.3715, 0.3876], ["Ge", 0.3864, 0.1247, 0.3843], ["Si", 0.1419, 0.8726, 0.3873], ["Ge", 0.37, 0.6435, 0.3891], ["Si", 0.6205, 0.388, 0.3872], ["Ge", 0.8826, 0.1191, 0.3896], ["Si", 0.617, 0.8755, 0.3809], ["Ge", 0.8845, 0.6436, 0.3872], ["Si", 0.0036, 0.2481, 0.3456], ["Ge", 0.2497, 0.0042, 0.3432], ["Si", 0.0116, 0.7621, 0.3443], ["Ge", 0.2483, 0.5028, 0.3463], ["Si", 0.507, 0.2546, 0.3433], ["Ge", 0.7491, 0.0023, 0.344], ["Si", 0.4986, 0.7493, 0.3414], ["Ge", 0.7521, 0.5054, 0.345], ["Si", 0.1223, 0.125, 0.3005], ["Ge", 0.3778, 0.375, 0.3005], ["Si", 0.1223, 0.625, 0.3005], ["Ge", 0.3778, 0.875, 0.3005], ["Si", 0.6223, 0.125, 0.3005], ["Ge", 0.8778, 0.375, 0.3005], ["Si", 0.6223, 0.625, 0.3005], ["Ge", 0.8778, 0.875, 0.3005], ["Si", 0.0027, 0.0, 0.2576], ["Ge", 0.2472, 0.25, 0.2576], ["Si", 0.0027, 0.5, 0.2576], ["Ge", 0.2472, 0.75, 0.2576], ["Si", 0.5027, 0.0, 0.2576], ["Ge", 0.7472, 0.25, 0.2576], ["Si", 0.5027, 0.5, 0.2576], ["Ge", 0.7472, 0.75, 0.2576], ["Si", 0.1223, 0.375, 0.2147], ["Ge", 0.3778, 0.125, 0.2147], ["Si", 0.1223, 0.875, 0.2147], ["Ge", 0.3778, 0.625, 0.2147], ["Si", 0.6223, 0.375, 0.2147], ["Ge", 0.8778, 0.125, 0.2147], ["Si", 0.6223, 0.875, 0.2147], ["Ge", 0.8778, 0.625, 0.2147], ["Si", 0.0027, 0.25, 0.1717], ["Ge", 0.2472, 0.0, 0.1717], ["Si", 0.0027, 0.75, 0.1717], ["Ge", 0.2472, 0.5, 0.1717], ["Si", 0.5027, 0.25, 0.1717], ["Ge", 0.7472, 0.0, 0.1717], ["Si", 0.5027, 0.75, 0.1717], ["Ge", 0.7472, 0.5, 0.1717], ["Si", 0.1223, 0.125, 0.1288], ["Ge", 0.3778, 0.375, 0.1288], ["Si", 0.1223, 0.625, 0.1288], ["Ge", 0.3778, 0.875, 0.1288], ["Si", 0.6223, 0.125, 0.1288], ["Ge", 0.8778, 0.375, 0.1288], ["Si", 0.6223, 0.625, 0.1288], ["Ge", 0.8778, 0.875, 0.1288], ["Si", 0.0075, 0.9978, 0.084], ["Ge", 0.2423, 0.2501, 0.0838], ["Si", 0.0024, 0.5018, 0.086], ["Ge", 0.2485, 0.7492, 0.0844], ["Si", 0.4994, 0.0077, 0.0864], ["Ge", 0.7448, 0.2471, 0.0843], ["Si", 0.5095, 0.4883, 0.088], ["Ge", 0.7444, 0.7527, 0.0869], ["Si", 0.1173, 0.3822, 0.0388], ["Ge", 0.3682, 0.1172, 0.0407], ["Si", 0.1144, 0.8605, 0.0379], ["Ge", 0.3786, 0.6037, 0.0483], ["Si", 0.6125, 0.3625, 0.0367], ["Ge", 0.8922, 0.1343, 0.0419], ["Si", 0.6273, 0.8922, 0.0458], ["Ge", 0.8729, 0.629, 0.0464], ["Si", 0.9722, 0.2832, 0.9966], ["Ge", 0.2619, 0.9656, 0.9956], ["Si", 0.957, 0.7616, 0.9966], ["Ge", 0.2737, 0.4839, 0.9993], ["Si", 0.4609, 0.2567, 0.9954], ["Ge", 0.7726, 0.996, 0.0033], ["Si", 0.5074, 0.7927, 0.9996], ["Ge", 0.7584, 0.4921, 0.0039], ["O", 0.3059, 0.816, 0.7995], ["Hf", 0.4029, 0.7025, 0.6785], ["O", 0.4945, 0.0686, 0.7383], ["O", 0.0461, 0.5047, 0.6799], ["Si", 0.7029, 0.4028, 0.804], ["O", 0.7445, 0.0089, 0.6035], ["Si", 0.8549, 0.6242, 0.9271], ["Si", 0.4667, 0.5078, 0.839], ["Si", 0.1723, 0.4796, 0.5244], ["O", 0.943, 0.0217, 0.5529], ["O", 0.0044, 0.6623, 0.6229], ["O", 0.6995, 0.0276, 0.8029], ["O", 0.5644, 0.5447, 0.5906], ["O", 0.5011, 0.6342, 0.5203], ["Si", 0.2181, 0.0382, 0.8955], ["O", 0.8356, 0.902, 0.75], ["Hf", 0.3719, 0.2441, 0.5311], ["O", 0.0836, 0.884, 0.7849], ["O", 0.7199, 0.0574, 0.956], ["Hf", 0.9985, 0.8979, 0.7295], ["O", 0.8775, 0.1826, 0.7986], ["O", 0.269, 0.415, 0.6425], ["O", 0.828, 0.4315, 0.8274], ["O", 0.2823, 0.8198, 0.6417], ["Si", 0.4952, 0.6643, 0.5701], ["O", 0.3461, 0.1125, 0.8878], ["Si", 0.143, 0.635, 0.8354], ["Si", 0.9903, 0.2114, 0.9028], ["Si", 0.192, 0.4873, 0.679], ["O", 0.0148, 0.9829, 0.6745], ["O", 0.3655, 0.36, 0.9854], ["Si", 0.5469, 0.9459, 0.7184], ["Hf", 0.1929, 0.2643, 0.6102], ["O", 0.1246, 0.2658, 0.6651], ["Si", 0.7267, 0.8147, 0.868], ["Hf", 0.6636, 0.5738, 0.6483], ["O", 0.334, 0.232, 0.7626], ["O", 0.0178, 0.2377, 0.9521], ["O", 0.2848, 0.0812, 0.7015], ["O", 0.3769, 0.4116, 0.8194], ["O", 0.4754, 0.1808, 0.9529], ["O", 0.5853, 0.0539, 0.4527], ["O", 0.2058, 0.3652, 0.5531], ["Hf", 0.9999, 0.1568, 0.6822], ["O", 0.5681, 0.7863, 0.5791], ["O", 0.0029, 0.7349, 0.7036], ["Si", 0.7381, 0.0738, 0.9064], ["O", 0.7169, 0.1753, 0.7366], ["O", 0.2988, 0.5272, 0.5033], ["O", 0.0333, 0.5383, 0.8331], ["O", 0.1504, 0.8549, 0.5726], ["O", 0.6068, 0.1256, 0.8899], ["Hf", 0.1186, 0.0307, 0.5651], ["Hf", 0.844, 0.1481, 0.5916], ["O", 0.7494, 0.5779, 0.9573], ["O", 0.6068, 0.4798, 0.8303], ["O", 0.4774, 0.5381, 0.6678], ["O", 0.8784, 0.7708, 0.5482], ["O", 0.5754, 0.7795, 0.9554], ["Hf", 0.7592, 0.3154, 0.7052], ["O", 0.9826, 0.5882, 0.4277], ["O", 0.7515, 0.8048, 0.8192], ["O", 0.1333, 0.1259, 0.4431], ["Hf", 0.6886, 0.4415, 0.5526], ["O", 0.227, 0.5907, 0.7939], ["O", 0.6603, 0.2643, 0.8108], ["O", 0.2331, 0.6227, 0.6649], ["O", 0.4424, 0.2524, 0.6896], ["O", 0.9075, 0.5133, 0.901], ["O", 0.8659, 0.3783, 0.9882], ["Si", 0.4762, 0.0969, 0.9112], ["O", 0.5862, 0.7364, 0.6581], ["O", 0.3847, 0.2726, 0.5971], ["O", 0.9654, 0.6846, 0.9543], ["O", 0.8657, 0.8728, 0.988], ["O", 0.4712, 0.9547, 0.9197], ["O", 0.8863, 0.3726, 0.4458], ["Hf", 0.2487, 0.3763, 0.7781], ["O", 0.2134, 0.5993, 0.8777], ["O", 0.7347, 0.0433, 0.5157], ["O", 0.4717, 0.0071, 0.6211], ["O", 0.8207, 0.5148, 0.523], ["Hf", 0.4542, 0.3702, 0.6467], ["O", 0.1009, 0.1234, 0.8913], ["O", 0.1994, 0.9319, 0.8608], ["Si", 0.4981, 0.814, 0.9146], ["O", 0.7169, 0.419, 0.7544], ["O", 0.5006, 0.6575, 0.0176], ["O", 0.7495, 0.2835, 0.5686], ["Hf", 0.1897, 0.7111, 0.6032], ["O", 0.3737, 0.8491, 0.9955], ["Si", 0.7229, 0.8958, 0.7811], ["Si", 0.7342, 0.1594, 0.7869], ["Hf", 0.8552, 0.912, 0.5115], ["Hf", 0.6142, 0.9106, 0.6247], ["O", 0.2207, 0.9909, 0.9439], ["Si", 0.3873, 0.1592, 0.7246], ["Si", 0.9846, 0.2166, 0.7681], ["O", 0.1066, 0.5821, 0.5528], ["O", 0.4323, 0.8815, 0.6964], ["Si", 0.9404, 0.4515, 0.8576], ["O", 0.2391, 0.4463, 0.7237], ["O", 0.5027, 0.4028, 0.5244], ["O", 0.7658, 0.9452, 0.8848], ["O", 0.6475, 0.9638, 0.683], ["O", 0.8244, 0.5932, 0.6766], ["O", 0.6345, 0.6231, 0.4402], ["O", 0.8058, 0.7178, 0.8931], ["Si", 0.6316, 0.1219, 0.494], ["O", 0.6468, 0.3884, 0.6598], ["O", 0.032, 0.1899, 0.5917], ["Si", 0.3472, 0.683, 0.7845], ["O", 0.4474, 0.6397, 0.8168], ["O", 0.3557, 0.6601, 0.585], ["O", 0.8466, 0.2101, 0.653], ["O", 0.782, 0.5381, 0.5989], ["O", 0.3733, 0.7403, 0.9128], ["O", 0.083, 0.4483, 0.4859], ["O", 0.5843, 0.7954, 0.8748], ["O", 0.3933, 0.8981, 0.4466], ["Si", 0.1733, 0.8433, 0.8213], ["Si", 0.4433, 0.5151, 0.4988], ["O", 0.3851, 0.6712, 0.7375], ["O", 0.2123, 0.0815, 0.6167], ["O", 0.6021, 0.8629, 0.7557], ["O", 0.0289, 0.0975, 0.7434], ["O", 0.0896, 0.2978, 0.7877], ["O", 0.7715, 0.8214, 0.4681], ["O", 0.9298, 0.2888, 0.7268], ["O", 0.9923, 0.9547, 0.4733], ["O", 0.6911, 0.2503, 0.4771], ["Hf", 0.9161, 0.6127, 0.5639], ["Si", 0.9679, 0.6282, 0.6719], ["O", 0.3248, 0.2849, 0.4717], ["Si", 0.3263, 0.6026, 0.9086], ["O", 0.5178, 0.151, 0.5225], ["O", 0.2434, 0.1209, 0.5339], ["O", 0.002, 0.3263, 0.8726], ["Hf", 0.3251, 0.9856, 0.6521], ["O", 0.8531, 0.1591, 0.8982], ["O", 0.2712, 0.5595, 0.9522], ["O", 0.4374, 0.5238, 0.8892]]}, "structure_after_r2scan": {"lattice_angstrom": [[11.106, 0.0, 0.0], [0.0, 11.106, 0.0], [0.0, 0.0, 32.334]], "sites_fractional": [["Si", 0.0404, 0.013, 0.433], ["Ge", 0.2465, 0.2286, 0.4297], ["Si", 0.0054, 0.4499, 0.445], ["Ge", 0.2729, 0.7829, 0.4488], ["Si", 0.4919, 0.9791, 0.4246], ["Ge", 0.7658, 0.2759, 0.4308], ["Si", 0.5178, 0.5365, 0.4319], ["Ge", 0.7255, 0.7508, 0.4272], ["Si", 0.1242, 0.368, 0.3906], ["Ge", 0.3853, 0.1233, 0.3853], ["Si", 0.1406, 0.8708, 0.3869], ["Ge", 0.3655, 0.6405, 0.3885], ["Si", 0.618, 0.3861, 0.3878], ["Ge", 0.8832, 0.1193, 0.3902], ["Si", 0.6152, 0.8722, 0.3806], ["Ge", 0.8812, 0.6437, 0.3893], ["Si", 0.0033, 0.2477, 0.3456], ["Ge", 0.2503, 0.0026, 0.3434], ["Si", 0.0102, 0.7566, 0.3444], ["Ge", 0.2458, 0.5002, 0.3468], ["Si", 0.506, 0.2534, 0.3442], ["Ge", 0.7498, 0.0023, 0.3445], ["Si", 0.4963, 0.744, 0.342], ["Ge", 0.7525, 0.5053, 0.346], ["Si", 0.1223, 0.125, 0.3005], ["Ge", 0.3778, 0.375, 0.3005], ["Si", 0.1223, 0.625, 0.3005], ["Ge", 0.3778, 0.875, 0.3005], ["Si", 0.6223, 0.125, 0.3005], ["Ge", 0.8778, 0.375, 0.3005], ["Si", 0.6223, 0.625, 0.3005], ["Ge", 0.8778, 0.875, 0.3005], ["Si", 0.0027, 0.0, 0.2576], ["Ge", 0.2472, 0.25, 0.2576], ["Si", 0.0027, 0.5, 0.2576], ["Ge", 0.2472, 0.75, 0.2576], ["Si", 0.5027, 0.0, 0.2576], ["Ge", 0.7472, 0.25, 0.2576], ["Si", 0.5027, 0.5, 0.2576], ["Ge", 0.7472, 0.75, 0.2576], ["Si", 0.1223, 0.375, 0.2147], ["Ge", 0.3778, 0.125, 0.2147], ["Si", 0.1223, 0.875, 0.2147], ["Ge", 0.3778, 0.625, 0.2147], ["Si", 0.6223, 0.375, 0.2147], ["Ge", 0.8778, 0.125, 0.2147], ["Si", 0.6223, 0.875, 0.2147], ["Ge", 0.8778, 0.625, 0.2147], ["Si", 0.0027, 0.25, 0.1717], ["Ge", 0.2472, 0.0, 0.1717], ["Si", 0.0027, 0.75, 0.1717], ["Ge", 0.2472, 0.5, 0.1717], ["Si", 0.5027, 0.25, 0.1717], ["Ge", 0.7472, 0.0, 0.1717], ["Si", 0.5027, 0.75, 0.1717], ["Ge", 0.7472, 0.5, 0.1717], ["Si", 0.1223, 0.125, 0.1288], ["Ge", 0.3778, 0.375, 0.1288], ["Si", 0.1223, 0.625, 0.1288], ["Ge", 0.3778, 0.875, 0.1288], ["Si", 0.6223, 0.125, 0.1288], ["Ge", 0.8778, 0.375, 0.1288], ["Si", 0.6223, 0.625, 0.1288], ["Ge", 0.8778, 0.875, 0.1288], ["Si", 0.0072, 0.9983, 0.0839], ["Ge", 0.2408, 0.2513, 0.0832], ["Si", 0.0038, 0.5028, 0.0859], ["Ge", 0.2445, 0.7504, 0.0841], ["Si", 0.497, 0.0084, 0.0863], ["Ge", 0.7466, 0.2479, 0.0836], ["Si", 0.5101, 0.4879, 0.0879], ["Ge", 0.7409, 0.7553, 0.0875], ["Si", 0.1161, 0.3818, 0.0384], ["Ge", 0.3669, 0.1196, 0.04], ["Si", 0.1134, 0.8638, 0.037], ["Ge", 0.3764, 0.605, 0.0496], ["Si", 0.6122, 0.3642, 0.0381], ["Ge", 0.8921, 0.1337, 0.0419], ["Si", 0.6257, 0.8929, 0.0458], ["Ge", 0.8717, 0.6282, 0.0476], ["Si", 0.9728, 0.2845, 0.9964], ["Ge", 0.2642, 0.9642, 0.9952], ["Si", 0.9546, 0.763, 0.9988], ["Ge", 0.2742, 0.4837, 0.9997], ["Si", 0.4621, 0.2585, 0.9955], ["Ge", 0.7724, 0.9938, 0.0039], ["Si", 0.5084, 0.7891, 0.9995], ["Ge", 0.7598, 0.4898, 0.0049], ["O", 0.3128, 0.8119, 0.7999], ["Hf", 0.3976, 0.6858, 0.6816], ["O", 0.5031, 0.0546, 0.7459], ["O", 0.0367, 0.5188, 0.6895], ["Si", 0.7072, 0.395, 0.808], ["O", 0.7378, 0.0045, 0.6054], ["Si", 0.8537, 0.6221, 0.9292], ["Si", 0.468, 0.5029, 0.8429], ["Si", 0.1718, 0.4837, 0.526], ["O", 0.9467, 0.032, 0.5553], ["O", 0.0059, 0.6607, 0.6251], ["O", 0.7108, 0.0195, 0.805], ["O", 0.564, 0.5405, 0.5928], ["O", 0.5002, 0.6336, 0.5226], ["Si", 0.225, 0.0402, 0.8951], ["O", 0.8474, 0.906, 0.7514], ["Hf", 0.3785, 0.244, 0.5332], ["O", 0.0992, 0.8966, 0.783], ["O", 0.7239, 0.0615, 0.9576], ["Hf", 0.0083, 0.9152, 0.7289], ["O", 0.8934, 0.1723, 0.7964], ["O", 0.299, 0.38, 0.6533], ["O", 0.8341, 0.4296, 0.8298], ["O", 0.2647, 0.8028, 0.6556], ["Si", 0.4991, 0.665, 0.5726], ["O", 0.3515, 0.1191, 0.8894], ["Si", 0.1448, 0.6392, 0.8371], ["Si", 0.9977, 0.2118, 0.9029], ["Si", 0.1737, 0.4581, 0.68], ["O", 0.0216, 0.9964, 0.6716], ["O", 0.3675, 0.3624, 0.9834], ["Si", 0.5497, 0.9318, 0.7235], ["Hf", 0.2169, 0.273, 0.6111], ["O", 0.1032, 0.331, 0.6586], ["Si", 0.7356, 0.8171, 0.8696], ["Hf", 0.6681, 0.5753, 0.6509], ["O", 0.3604, 0.2414, 0.7651], ["O", 0.0235, 0.2375, 0.9524], ["O", 0.3045, 0.0922, 0.7051], ["O", 0.3709, 0.4088, 0.8263], ["O", 0.489, 0.1844, 0.9537], ["O", 0.589, 0.0461, 0.4536], ["O", 0.206, 0.3743, 0.557], ["Hf", 0.0097, 0.1743, 0.6754], ["O", 0.5812, 0.7813, 0.5793], ["O", 0.0104, 0.7548, 0.7022], ["Si", 0.7444, 0.075, 0.9079], ["O", 0.7228, 0.1663, 0.7399], ["O", 0.2976, 0.525, 0.5044], ["O", 0.0304, 0.5489, 0.8361], ["O", 0.1576, 0.8642, 0.5837], ["O", 0.6142, 0.1256, 0.8906], ["Hf", 0.1158, 0.0346, 0.5782], ["Hf", 0.8366, 0.1432, 0.5948], ["O", 0.745, 0.5754, 0.9588], ["O", 0.606, 0.4667, 0.834], ["O", 0.4871, 0.5264, 0.6723], ["O", 0.8826, 0.7743, 0.5511], ["O", 0.5765, 0.7784, 0.9555], ["Hf", 0.7593, 0.3092, 0.709], ["O", 0.9763, 0.5866, 0.4304], ["O", 0.7676, 0.8004, 0.8212], ["O", 0.1369, 0.1156, 0.4451], ["Hf", 0.6933, 0.4417, 0.5559], ["O", 0.228, 0.5896, 0.797], ["O", 0.6799, 0.2525, 0.8154], ["O", 0.2325, 0.5855, 0.6586], ["O", 0.4873, 0.2421, 0.6951], ["O", 0.9078, 0.5101, 0.9045], ["O", 0.8634, 0.3757, 0.9877], ["Si", 0.4829, 0.1014, 0.912], ["O", 0.5711, 0.7296, 0.6574], ["O", 0.4057, 0.2748, 0.5965], ["O", 0.9648, 0.681, 0.957], ["O", 0.8664, 0.8731, 0.9866], ["O", 0.4784, 0.9599, 0.9229], ["O", 0.8843, 0.3701, 0.4486], ["Hf", 0.2556, 0.3735, 0.7807], ["O", 0.2162, 0.6056, 0.8793], ["O", 0.733, 0.0441, 0.519], ["O", 0.4555, 0.988, 0.6238], ["O", 0.8253, 0.514, 0.5258], ["Hf", 0.4766, 0.3571, 0.6504], ["O", 0.1055, 0.1228, 0.8896], ["O", 0.2099, 0.9369, 0.8596], ["Si", 0.5047, 0.8199, 0.914], ["O", 0.7167, 0.4131, 0.7579], ["O", 0.4986, 0.6534, 0.0168], ["O", 0.7448, 0.2828, 0.5723], ["Hf", 0.1912, 0.7043, 0.609], ["O", 0.3746, 0.8462, 0.9956], ["Si", 0.7367, 0.8901, 0.7829], ["Si", 0.7487, 0.1504, 0.7891], ["Hf", 0.8555, 0.9144, 0.5147], ["Hf", 0.6075, 0.9027, 0.6276], ["O", 0.2239, 0.9874, 0.9426], ["Si", 0.4132, 0.1586, 0.7291], ["Si", 0.9969, 0.2199, 0.7654], ["O", 0.1072, 0.5887, 0.5544], ["O", 0.4289, 0.8687, 0.7032], ["Si", 0.9446, 0.4537, 0.8603], ["O", 0.2284, 0.4367, 0.7258], ["O", 0.5035, 0.3996, 0.5246], ["O", 0.7757, 0.9465, 0.8876], ["O", 0.6399, 0.9553, 0.6856], ["O", 0.8217, 0.6195, 0.6786], ["O", 0.6295, 0.6268, 0.4409], ["O", 0.8065, 0.7177, 0.896], ["Si", 0.6318, 0.1182, 0.495], ["O", 0.6652, 0.3902, 0.6612], ["O", 0.0238, 0.1815, 0.6067], ["Si", 0.3499, 0.6759, 0.7874], ["O", 0.4519, 0.6313, 0.819], ["O", 0.3621, 0.6709, 0.5898], ["O", 0.8398, 0.2004, 0.657], ["O", 0.7846, 0.5404, 0.6013], ["O", 0.3801, 0.7471, 0.9104], ["O", 0.0784, 0.45, 0.4887], ["O", 0.5913, 0.8007, 0.8749], ["O", 0.3929, 0.8962, 0.4475], ["Si", 0.1809, 0.847, 0.8203], ["Si", 0.4439, 0.5149, 0.5004], ["O", 0.3841, 0.6541, 0.7403], ["O", 0.2166, 0.0967, 0.6293], ["O", 0.6151, 0.8491, 0.7587], ["O", 0.0467, 0.1092, 0.7372], ["O", 0.0988, 0.2938, 0.7894], ["O", 0.765, 0.8195, 0.4728], ["O", 0.9368, 0.2949, 0.7253], ["O", 0.9851, 0.9498, 0.4729], ["O", 0.692, 0.2447, 0.4784], ["Hf", 0.9184, 0.615, 0.5671], ["Si", 0.9673, 0.6397, 0.6756], ["O", 0.3162, 0.2752, 0.4755], ["Si", 0.3306, 0.6091, 0.9097], ["O", 0.5143, 0.1403, 0.5226], ["O", 0.236, 0.14, 0.5508], ["O", 0.0106, 0.3297, 0.8743], ["Hf", 0.319, 0.9738, 0.6601], ["O", 0.8606, 0.1604, 0.899], ["O", 0.2765, 0.5714, 0.9544], ["O", 0.4403, 0.5258, 0.8923]]}, "definitions": "The barrier for holes is the channel's valence edge less the insulator's, and that for electrons is the insulator's conduction edge less the channel's. By our own rule, the glass's valence edge passes over one filled level for every 20 anions, which in oxides usually puts it 0.2 to 0.7 eV under the highest, and with nitrogen can put it further. Its conduction edge passes over up to as many empty levels that are spread over fewer than ten atoms.", "run_times": ["r²SCAN and HSE06 on the channel's crystal in our DFT code (8 atoms): 40 s on 16 vCPUs (AMD EPYC).", "melt, quench and vibrations of the glass with PET-MAD, 6 runs (105 atoms): 2,410 to 2,754 s each on 4 vCPUs (AMD EPYC).", "r²SCAN relaxation of the glass in our DFT code, 6 runs (105 atoms): 123 to 707 s each on 16 vCPUs (AMD EPYC, Intel Xeon).", "levels of the glass in our DFT code, once with HSE06 and twice with dielectric-dependent PBE0, 6 runs (105 atoms): 325 to 522 s each on 16 vCPUs (AMD EPYC).", "melt and quench of the insulator on the channel with PET-MAD, 4 runs (230 atoms): 1,186 to 1,481 s each on 16 vCPUs (AMD EPYC).", "r²SCAN dynamics of the stack in our DFT code, 156 runs (230 atoms): 723 to 3,872 s each on 16 vCPUs (AMD EPYC, Intel Xeon).", "r²SCAN relaxation of the stack in our DFT code, 8 runs (230 atoms): 186 to 333 s each on 16 vCPUs (AMD EPYC)."]}